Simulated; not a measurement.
{"formula": "AgZnAsO4", "space_group": "I-4", "property": "Seebeck coefficient against doping and temperature", "of": {"carriers": "electrons"}, "method": {"name": "Boltzmann equation at a constant relaxation time, on r²SCAN's bands with spin–orbit coupling", "program": "The DFT code and BoltzTraP2 26.3.1", "known_error": "In our only tests with gaps over 1 eV in r²SCAN, on three oxides and TiCoSb, whose gaps reach 2.2 eV, it fell short of all 14 measured coefficients, typically by a third."}, "notes": ["BoltzTraP2 interpolated the bands from 217 k-points that symmetry leaves distinct, and misses further points near the edges by about 1 meV.", "Each mass is that of one parabolic band with as many electrons and the same conductivity or Seebeck coefficient.", "The values without an axis are for grains of all orientations side by side.", "While one sign of carrier conducts, the coefficient depends on how the relaxation time changes with energy, and not on its length. The second set of values has scattering in proportion to the density of states, which in doped crystals missed measurements by more, nearly always falling short, and sometimes had the wrong sign.", "The highest power factor is sought among the dopings of 10¹⁷ to 10²¹ per cm³ that give the coefficient the carriers' own sign, and leave the Fermi level within 0.5 eV of the gap.", "Doping only moves the Fermi level in the static crystal's bands, which is crude at 10²¹ per cm³. Phonon drag and polarons are left out, and whether the crystal can be so doped or so heated isn't calculated.", "The remaining notes are on the crystal's structure and ground state.", "r²SCAN puts Cu's and Ag's filled d levels too high, so such a compound's gap is typically 0.8 to 1.5 eV too narrow, and can close."], "caution": "Some of these results are doubtful; see the notes after them.", "values": {"net_doping_per_cm3": [1e+18, 1e+19, 1e+20, 1e+21], "seebeck_coefficient_microvolt_per_K": {"300 K": [-361, -175, -51, null], "600 K": [-452, -258, -96, null], "900 K": [-505, -310, -134, null]}, "seebeck_coefficient_with_scattering_by_density_of_states_microvolt_per_K": {"300 K": [-312, -134, -30, null], "600 K": [-402, -211, -62, null], "900 K": [-454, -260, -92, null]}, "seebeck_coefficient_by_axis_microvolt_per_K": {"a": {"300 K": [-361, -175, -51, null], "600 K": [-452, -258, -97, null], "900 K": [-505, -310, -134, null]}, "c": {"300 K": [-361, -175, -51, null], "600 K": [-451, -258, -96, null], "900 K": [-505, -310, -134, null]}}, "conductivity_over_relaxation_time_1e18_per_ohm_m_s": {"300 K": [0.077, 0.77, 7.1, null], "600 K": [0.075, 0.74, 7.0, null], "900 K": [0.072, 0.72, 6.9, null]}, "conductivity_over_relaxation_time_by_axis_1e18_per_ohm_m_s": {"a": {"300 K": [0.079, 0.78, 7.3, null], "600 K": [0.076, 0.76, 7.2, null], "900 K": [0.074, 0.73, 7.0, null]}, "c": {"300 K": [0.074, 0.73, 6.8, null], "600 K": [0.072, 0.71, 6.7, null], "900 K": [0.069, 0.69, 6.6, null]}}, "undoped_seebeck_coefficient_microvolt_per_K": {"900 K": -624}, "undoped_seebeck_coefficient_with_scattering_by_density_of_states_microvolt_per_K": {"900 K": -774}, "undoped_seebeck_coefficient_by_axis_microvolt_per_K": {"a": {"900 K": -550}, "c": {"900 K": -802}}, "undoped_conductivity_over_relaxation_time_1e18_per_ohm_m_s": {"900 K": 0.0019}, "undoped_conductivity_over_relaxation_time_by_axis_1e18_per_ohm_m_s": {"a": {"900 K": 0.002}, "c": {"900 K": 0.0016}}, "undoped_carriers_of_each_sign_per_cm3": {"900 K": 2.3e+16}, "fermi_level_above_the_conduction_band_bottom_eV": {"300 K": [-0.04, 0.03, 0.21, null], "600 K": [-0.14, -0.01, 0.2, null], "900 K": [-0.26, -0.07, 0.18, null]}, "conductivity_mass_in_electron_masses": {"300 K": [0.36, 0.37, 0.4, null], "600 K": [0.38, 0.38, 0.4, null], "900 K": [0.39, 0.39, 0.41, null]}, "seebeck_mass_in_electron_masses": {"300 K": [0.36, 0.36, 0.37, null], "600 K": [0.36, 0.36, 0.37, null], "900 K": [0.37, 0.37, 0.38, null]}, "highest_power_factor_over_relaxation_time_1e10_W_per_m_K2_s": {"300 K": 2.5, "600 K": 6.8, "900 K": 12}, "doping_at_that_power_factor_per_cm3": {"300 K": 2e+19, "600 K": 5e+19, "900 K": 1e+20}, "seebeck_coefficient_at_that_power_factor_microvolt_per_K": {"300 K": -133, "600 K": -132, "900 K": -134}, "gap_of_these_bands_eV": 1.44}, "structure": {"cell": {"a": 5.048, "c": 8.002}, "sites": [["Ag", "2a", 0, 0, 0], ["Zn", "2c", 0, 0.5, 0.25], ["As", "2b", 0, 0, 0.5], ["O", "8g", 0.1661, 0.2216, 0.3805]], "relaxed_in": "r²SCAN", "starting_structure": "a calculated one from the Alexandria database"}, "ground_state": {"method": "r²SCAN", "program": "dft", "energy_above_hull_meV_per_atom": 19, "magnetic_order": "none"}, "notes_on_the_results": {"notes": ["The bands have a gap of 1.44 eV, against a gap of 1.50 eV without spin–orbit coupling.", "Within 0.3 eV of their bottom, the conduction bands have minima at Γ (one valley).", "The undoped values hang on the gap, and the coefficient above all on the assumption that electrons and holes have the same relaxation time. At 900 K they hold only for a perfect crystal, since a real one's defects can outnumber so few carriers. At 900 K the coefficient can be tens of μV/K off, since the sums count no state over 18 kT from the Fermi level. At 300 and 600 K the gap is too wide for the sums to give them.", "A null Seebeck coefficient at one doping is where the Fermi level would lie over 0.5 eV beyond the gap, which wasn't calculated."]}, "run_times": {"this_property": ["r²SCAN+SOC single point with band energies, 2 runs (7 atoms, 5×5×5 k-mesh): 14 s (bands at 67 k-points) and 22 s (bands at 166 k-points) on 16 vCPUs (Intel Xeon).", "r²SCAN+SOC single point with band energies (7 atoms, 5×5×5 k-mesh, bands at 24 k-points): 35 s on 4 vCPUs (Intel Xeon).", "BoltzTraP2, band interpolation and Boltzmann transport (7 atoms, 10 bands, 217 irreducible k-points): 12 s on 4 vCPUs (AMD EPYC).", "BoltzTraP2, band interpolation and search for valleys (7 atoms, 10 bands, 217 irreducible k-points): 3 s on 4 vCPUs (AMD EPYC).", "Together these used 13 vCPU-minutes."]}}